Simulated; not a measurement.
{"formula": "La4PtTe2S", "space_group": "P2/m", "property": "surface energy and work function", "of": {"face": "(1 0 0)", "terminations": ["La, with PtTe at 1.64 Å beneath it as cut", "La, with TeS at 1.69 Å beneath it as cut"]}, "method": {"name": "r²SCAN+rVV10 on a slab", "program": "dft", "known_error": "In our r²SCAN tests, work functions were 0.2 eV too low on average and up to 0.7 (37 faces of 16 crystals), and five elements' mean surface energies within 21% of measurement; compounds' are untested."}, "notes": ["The surface stress is rough: in our test on one face of a metal, it went from 0.8 to 1.9 N/m with the mesh and the thickness.", "The cut breaks 11.9 La–Te (3.23 to 3.29 Å), 3.0 La–Pt (3.11 Å) and 3.0 La–S (3.08 Å) bonds per nm², for the two new faces together.", "The slab's two sides differ, so its energy and stress are their means, and any pair of numbers is in the order of the terminations.", "The slab is bare and stoichiometric. A learned potential (PET-OMat) chose its cut and starting positions, from which r²SCAN+rVV10 relaxed it, with its middle held. A reconstruction may have been missed, and no other thickness was tried.", "The values leave out spin–orbit coupling."], "structure": {"cell": {"a": 7.65, "b": 4.271, "c": 7.863, "beta": 109.51}, "sites": [["La", "2m", 0.266, 0, 0.775], ["La", "2n", 0.2277, 0.5, 0.213], ["Pt", "1a", 0, 0, 0], ["Te", "1f", 0, 0.5, 0.5], ["Te", "1g", 0.5, 0, 0.5], ["S", "1e", 0.5, 0.5, 0]], "relaxed_in": "r²SCAN+rVV10", "starting_structure": "a calculated one from the Alexandria database", "slab": {"atoms": 16, "thickness_A": 14.4, "surface_cell": {"a": 4.27, "b": 7.86, "gamma": 90.0}}}, "values": {"mean_surface_energy_J_per_m2": 1.28, "work_function_eV": [2.5, 2.62], "mean_tensile_surface_stress_averaged_over_directions_N_per_m": 0.3, "outer_atoms_move_out_from_slab_middle_A": [{"La": -0.17}, {"La": -0.42}]}, "ground_state": {"method": "r²SCAN+rVV10", "program": "dft", "energy_above_hull_meV_per_atom": 29, "magnetic_order": "none"}, "notes_on_the_results": {"notes": ["Another cut of this face gives 1.09 J/m²."]}, "run_times": {"this_property": ["The learned potential PET-OMat, first guess at the structure, which DFT may not use (8 atoms): 9 s on 4 vCPUs (AMD EPYC).", "The learned potential PET-OMat, screening and relaxations of candidate slabs, 3 runs (at most 112 atoms): from 28 s (1 face) to 2.6 min (14 faces) on 16 vCPUs, summing to 3.6 min.", "r²SCAN+rVV10 relaxation in a fixed cell, 4 runs (cell with vacuum): from 38 s (16 atoms, 45 k-points, 4 steps) to 3.1 min (32 atoms, 25 k-points, 7 steps) on 16 vCPUs (Intel Xeon), summing to 6.8 min.", "r²SCAN+rVV10 single point, 8 runs: from 35 s (8 atoms, 819 k-points) to 98 s (32 atoms, 56 k-points, cell with vacuum) on 16 vCPUs (Intel Xeon), summing to 8.3 min.", "Together these used 5.0 vCPU-hours.", "These runs were for 4 cuts of its faces together."]}}